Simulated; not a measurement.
{"formula": "CuMgAs2O7", "space_group": "P2_1/c", "property": "altermagnetism and spin splitting", "method": {"name": "r²SCAN+U (U = 3 eV on Cu)", "program": "dft", "known_error": "Its classing of a given order agreed with a second analysis for all 137 antiferromagnets in our tests, so it is as sure as the calculated order and structure."}, "notes": ["The remaining notes are on the crystal's structure and ground state.", "In our tests on ten oxides and oxychlorides of divalent Cu, the gap in r²SCAN with a U missed measured ones by 0.4 eV on average, and was from 1.0 too narrow to 0.4 too wide.", "r²SCAN+U can choose the wrong magnetic order, or give one to a crystal that really has none."], "structure": {"cell": {"a": 7.111, "b": 8.433, "c": 9.57, "beta": 113.23}, "sites": [["Cu", "4e", 0.2039, 0.0624, 0.3346], ["Mg", "4e", 0.2642, 0.0685, 0.8907], ["As", "4e", 0.0362, 0.7242, 0.9668], ["As", "4e", 0.4535, 0.7325, 0.2661], ["O", "4e", 0.0099, 0.0775, 0.6619], ["O", "4e", 0.0665, 0.6012, 0.3995], ["O", "4e", 0.1339, 0.2346, 0.4513], ["O", "4e", 0.2636, 0.6529, 0.1028], ["O", "4e", 0.3483, 0.2431, 0.2887], ["O", "4e", 0.3931, 0.592, 0.8119], ["O", "4e", 0.4861, 0.5923, 0.3963]], "relaxed_in": "r²SCAN+U (U = 3 eV on Cu)", "starting_structure": "a calculated one from the Materials Project"}, "values": {"is_altermagnet": false, "largest_spin_moment_within_a_sphere_μB": 0.75, "best_other_order_less_best_altermagnet_meV_per_magnetic_atom": -0.6}, "ground_state": {"method": "r²SCAN+U", "program": "dft", "energy_above_hull_meV_per_atom": 2, "magnetic_order": "antiferromagnetic"}, "notes_on_the_results": {"notes": ["In the calculated order, spins are opposed in all of the Cu–Cu pairs at 4.28 Å and in all at 5.01 Å. The real crystal's pattern can be another.", "It isn't an altermagnet, since an inversion takes one spin's atoms to the other's, which makes the two spins' bands the same at every k-point. Of the orders that were searched, the best altermagnet lies 0.6 meV per Cu higher. That compares the best order of each sort on the structure and k-points of the search's rougher runs, and so leaves out what each gains by relaxing."]}}